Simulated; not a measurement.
{"series": "Ions by the loss of NHMe from Al(NHMe)X, in the gas", "what_changes": "the ligand X", "about": "These values are gathered from the members' own records, and the series may have further members that aren't given here. A pair of members is compared in the methods that have both. The methods disagree on it if two put it in opposite orders, each by more than any stated margin, and it's otherwise too close to tell if one is within that margin. Signs are counted likewise. A percentage is null where the mean size is within the margin. Agreement between methods doesn't show that they're right.", "quantities": [{"quantity": "the threshold at 0 K of dissociative attachment, with the electron on what is lost, in eV", "methods_and_checks": ["A threshold is the least energy that an electron has to bring for the parts at rest, with no barrier or resonance calculated, and a negative one means that the step gives out energy. Single points in PySCF, in a triple-zeta basis with diffuse functions (quadruple zeta for CCSD(T)), on ωB97X-D3(BJ) structures, with a shared spin–orbit shift and, unless the value is vertical, zero-point energy. A member may never have been made. Each ion has the lowest form that any start reached. Other isomers weren't searched for, and may lie lower. Thresholds of attachment aren't checked against measurements."], "members": [{"member": "e⁻ + AlH(NHMe) → AlH + NHMe⁻ (X = H)", "ωB97M-V": 2.2, "PBE0-D3(BJ)": 2.52, "r²SCAN-D4": 2.65, "B2GP-PLYP-D3(BJ)": 2.45, "CCSD(T)": 2.32}, {"member": "e⁻ + AlMe(NHMe) → AlMe + NHMe⁻ (X = Me)", "ωB97M-V": 2.12, "PBE0-D3(BJ)": 2.42, "r²SCAN-D4": 2.53, "B2GP-PLYP-D3(BJ)": 2.34, "CCSD(T)": 2.22}, {"member": "e⁻ + AlCl(NHMe) → AlCl + NHMe⁻ (X = Cl)", "ωB97M-V": 1.58, "PBE0-D3(BJ)": 1.92, "r²SCAN-D4": 2.05, "B2GP-PLYP-D3(BJ)": 1.85, "CCSD(T)": 1.74}], "agreement": {"margin": 0.05, "all methods": {"on_each_member's_sign": {"agree": 3, "disagree": 0}, "on_each_pair's_order": {"agree": 3, "disagree": 0}}, "PBE0-D3(BJ) against ωB97M-V": {"on_each_member's_sign": {"agree": 3, "disagree": 0}, "on_each_pair's_order": {"agree": 3, "disagree": 0}, "mean_difference": 0.32, "mean_absolute_difference_as_percent_of_the_mean_size": 16.3, "mean_absolute_difference_in_changes_between_members_as_percent_of_their_mean_size": 6.5}, "r²SCAN-D4 against ωB97M-V": {"on_each_member's_sign": {"agree": 3, "disagree": 0}, "on_each_pair's_order": {"agree": 3, "disagree": 0}, "mean_difference": 0.443, "mean_absolute_difference_as_percent_of_the_mean_size": 22.5, "mean_absolute_difference_in_changes_between_members_as_percent_of_their_mean_size": 9.7}, "B2GP-PLYP-D3(BJ) against ωB97M-V": {"on_each_member's_sign": {"agree": 3, "disagree": 0}, "on_each_pair's_order": {"agree": 3, "disagree": 0}, "mean_difference": 0.247, "mean_absolute_difference_as_percent_of_the_mean_size": 12.5, "mean_absolute_difference_in_changes_between_members_as_percent_of_their_mean_size": 8.1}, "CCSD(T) against ωB97M-V": {"on_each_member's_sign": {"agree": 3, "disagree": 0}, "on_each_pair's_order": {"agree": 3, "disagree": 0}, "mean_difference": 0.127, "mean_absolute_difference_as_percent_of_the_mean_size": 6.4, "mean_absolute_difference_in_changes_between_members_as_percent_of_their_mean_size": 9.7}}}, {"quantity": "the threshold at 0 K of dissociative ionisation, in eV", "methods_and_checks": ["A threshold is the least energy that an electron has to bring for the parts at rest, with no barrier or resonance calculated, and a negative one means that the step gives out energy. Single points in PySCF, in a triple-zeta basis with diffuse functions (quadruple zeta for CCSD(T)), on ωB97X-D3(BJ) structures, with a shared spin–orbit shift and, unless the value is vertical, zero-point energy. A member may never have been made. Each ion has the lowest form that any start reached. Other isomers weren't searched for, and may lie lower. The check that follows covers only the members that are marked as within it. On 16 measured thresholds of dissociative ionisation (of halomethanes, three hydrides and three carbonyls), ωB97M-V is off by a mean of 0.25 eV (2.1%), which passes the limit of 3% that was set beforehand, as do its trends."], "members": [{"member": "e⁻ + AlH(NHMe) → AlH⁺ + NHMe + 2 e⁻ (X = H)", "ωB97M-V": 10.79, "PBE0-D3(BJ)": 10.92, "r²SCAN-D4": 10.91, "B2GP-PLYP-D3(BJ)": 10.91, "CCSD(T)": 11.05}, {"member": "e⁻ + AlMe(NHMe) → AlMe⁺ + NHMe + 2 e⁻ (X = Me)", "ωB97M-V": 10.24, "PBE0-D3(BJ)": 10.33, "r²SCAN-D4": 10.34, "B2GP-PLYP-D3(BJ)": 10.38, "CCSD(T)": 10.5}, {"member": "e⁻ + AlCl(NHMe) → AlCl⁺ + NHMe + 2 e⁻ (X = Cl)", "ωB97M-V": 11.26, "PBE0-D3(BJ)": 11.33, "r²SCAN-D4": 11.28, "B2GP-PLYP-D3(BJ)": 11.34, "CCSD(T)": 11.43}], "agreement": {"margin": 0.05, "all methods": {"on_each_member's_sign": {"agree": 3, "disagree": 0}, "on_each_pair's_order": {"agree": 3, "disagree": 0}}, "PBE0-D3(BJ) against ωB97M-V": {"on_each_member's_sign": {"agree": 3, "disagree": 0}, "on_each_pair's_order": {"agree": 3, "disagree": 0}, "mean_difference": 0.0967, "mean_absolute_difference_as_percent_of_the_mean_size": 0.9, "mean_absolute_difference_in_changes_between_members_as_percent_of_their_mean_size": 5.9}, "r²SCAN-D4 against ωB97M-V": {"on_each_member's_sign": {"agree": 3, "disagree": 0}, "on_each_pair's_order": {"agree": 3, "disagree": 0}, "mean_difference": 0.08, "mean_absolute_difference_as_percent_of_the_mean_size": 0.7, "mean_absolute_difference_in_changes_between_members_as_percent_of_their_mean_size": 9.8}, "B2GP-PLYP-D3(BJ) against ωB97M-V": {"on_each_member's_sign": {"agree": 3, "disagree": 0}, "on_each_pair's_order": {"agree": 3, "disagree": 0}, "mean_difference": 0.113, "mean_absolute_difference_as_percent_of_the_mean_size": 1.1, "mean_absolute_difference_in_changes_between_members_as_percent_of_their_mean_size": 5.9}, "CCSD(T) against ωB97M-V": {"on_each_member's_sign": {"agree": 3, "disagree": 0}, "on_each_pair's_order": {"agree": 3, "disagree": 0}, "mean_difference": 0.23, "mean_absolute_difference_as_percent_of_the_mean_size": 2.1, "mean_absolute_difference_in_changes_between_members_as_percent_of_their_mean_size": 8.8}}}, {"quantity": "the threshold at 0 K of dissociative attachment, with the electron on what remains, in eV", "methods_and_checks": ["A threshold is the least energy that an electron has to bring for the parts at rest, with no barrier or resonance calculated, and a negative one means that the step gives out energy. Single points in PySCF, in a triple-zeta basis with diffuse functions (quadruple zeta for CCSD(T)), on ωB97X-D3(BJ) structures, with a shared spin–orbit shift and, unless the value is vertical, zero-point energy. A member may never have been made. Each ion has the lowest form that any start reached. Other isomers weren't searched for, and may lie lower. Thresholds of attachment aren't checked against measurements."], "members": [{"member": "e⁻ + AlH(NHMe) → AlH⁻ + NHMe (X = H)", "ωB97M-V": 2.53, "PBE0-D3(BJ)": 2.46, "r²SCAN-D4": 2.48, "B2GP-PLYP-D3(BJ)": 2.69, "CCSD(T)": 2.55}, {"member": "e⁻ + AlCl(NHMe) → AlCl⁻ + NHMe (X = Cl)", "ωB97M-V": 1.96, "PBE0-D3(BJ)": 1.92, "r²SCAN-D4": 1.98, "B2GP-PLYP-D3(BJ)": 2.12, "CCSD(T)": 2.04}], "agreement": {"margin": 0.05, "all methods": {"on_each_member's_sign": {"agree": 2, "disagree": 0}, "on_each_pair's_order": {"agree": 1, "disagree": 0}}, "PBE0-D3(BJ) against ωB97M-V": {"on_each_member's_sign": {"agree": 2, "disagree": 0}, "on_each_pair's_order": {"agree": 1, "disagree": 0}, "mean_difference": -0.055, "mean_absolute_difference_as_percent_of_the_mean_size": 2.4, "mean_absolute_difference_in_changes_between_members_as_percent_of_their_mean_size": 5.3}, "r²SCAN-D4 against ωB97M-V": {"on_each_member's_sign": {"agree": 2, "disagree": 0}, "on_each_pair's_order": {"agree": 1, "disagree": 0}, "mean_difference": -0.015, "mean_absolute_difference_as_percent_of_the_mean_size": 1.6, "mean_absolute_difference_in_changes_between_members_as_percent_of_their_mean_size": 12.3}, "B2GP-PLYP-D3(BJ) against ωB97M-V": {"on_each_member's_sign": {"agree": 2, "disagree": 0}, "on_each_pair's_order": {"agree": 1, "disagree": 0}, "mean_difference": 0.16, "mean_absolute_difference_as_percent_of_the_mean_size": 7.1, "mean_absolute_difference_in_changes_between_members_as_percent_of_their_mean_size": 0.0}, "CCSD(T) against ωB97M-V": {"on_each_member's_sign": {"agree": 2, "disagree": 0}, "on_each_pair's_order": {"agree": 1, "disagree": 0}, "mean_difference": 0.05, "mean_absolute_difference_as_percent_of_the_mean_size": 2.2, "mean_absolute_difference_in_changes_between_members_as_percent_of_their_mean_size": 10.5}}}]}